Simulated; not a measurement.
{"formula": "Ba3Pt2Au3", "space_group": "Cmcm", "property": "optical response and colour of a metal", "method": {"name": "r²SCAN", "program": "dft", "known_error": "In our tests on 21 metals, its reflectance near 633 nm missed the measured one by 4 percentage points in the median, but by 19 to 28 in copper, TiN and AuAl₂, and in an earlier test by 38 in VN."}, "notes": ["The spectrum is that of independent particles, without local fields or spin–orbit coupling. The free electrons' damping isn't calculated, but taken as 0.1 eV. The transitions between bands are smeared by 0.1 eV, and their lifetimes, which would smooth peaks and dips, are left out.", "A reflectance is a flat surface's at normal incidence, and the colour is that of its mirror reflection in daylight. They and ε are means over polarisations. The film is free-standing and has that mean ε, and the sunlight is AM1.5G. The sphere is far smaller than the wavelength, and a value for a range is a mean over photon energy.", "r²SCAN puts the filled d bands of Au too high, so any transitions from them begin too low, in a true metal by some tenths of an eV.", "The lowest plasmon is taken as the first energy at which ε₁ rises through zero with an ε₂ under 2, or under 5 if that zero is sharp. The strongest peak of energy loss can lie far higher. Over 8 eV ε₁ often grazes zero, so the plasmon can be many eV wide, and another zero could have counted. Its energy hasn't been tested against measurement."], "structure": {"cell": {"a": 4.619, "b": 11.734, "c": 17.065}, "sites": [["Ba", "4c", 0, 0.0925, 0.25], ["Ba", "8f", 0, 0.3684, 0.0876], ["Pt", "8f", 0, 0.3353, 0.6186], ["Au", "4c", 0, 0.8044, 0.25], ["Au", "8f", 0, 0.0833, 0.056]], "relaxed_in": "r²SCAN", "starting_structure": "a calculated one from the Alexandria database"}, "values": {"unscreened_plasma_energy_of_free_electrons_eV": 2.3, "least_unscreened_plasma_energy_over_polarisations_eV": 1.53, "polarisation_of_plasmon_and_onset": "along a", "lowest_plasmon_eV": 8.04, "interband_onset_eV": null, "reflectance_percent": {"450 nm": 39, "550 nm": 38, "633 nm": 39, "650 nm": 40}, "permittivity_at_633_nm": {"ε1": 3.5, "ε2": 11}, "interband_ε2": {"0.5 eV": 28, "0.75 eV": 26, "1 eV": 17, "1.25 eV": 13, "1.5 eV": 15, "2 eV": 11, "3 eV": 10, "5 eV": 4.5}, "colour_CIELAB": {"L*": 68, "a*": 1, "b*": -1, "C*": 1}, "sunlight_absorbed_by_an_opaque_piece_percent": 56, "daylight_through_a_10_nm_film_percent": 39, "width_of_hyperbolic_range_eV": 0.0, "absorption_of_a_small_sphere_in_water_um2_per_um3": {"400 to 700 nm": 17, "700 to 1350 nm": 7.6}, "mean_interband_ε2_from_800_to_2500_nm": 20}, "ground_state": {"method": "r²SCAN", "program": "dft", "energy_above_hull_meV_per_atom": 57, "magnetic_order": "none"}, "notes_on_the_results": {"notes": ["The free electrons' plasma energy is 2.30 eV (2.8 along a, 1.5 along b and 2.4 along c). The plasmon is given for light polarised along a, where the crystal conducts best. That polarisation's ε₁ first rises through zero at 0.49 eV, but with an ε₂ of 24 that is too damped to count as a plasmon. The lowest zero that is sharp, or has little loss, is the plasmon at 8.04 eV.", "Up to 8 eV, the mean ε₂ of the transitions between bands has a local peak of 37 at 0.6 eV. For light polarised along a, the ε₂ of the transitions between bands is already over 1 at 0.3 eV, the lowest energy that is looked at, so no onset is given. A clear window, in which it stays under 1 just above the plasmon, is looked for only where the plasmon lies under 5 eV.", "At 633 nm, by axis, ε is 0.01 + 13i along a, 5.0 + 9.4i along b and 5.5 + 9.8i along c. Depending on the polarisation, it reflects 47% along a, 35% along b and 36% along c, a contrast of 12 points.", "The absorption of a small sphere of it in water has no strong, clear peak between 0.5 and 5 eV, but rises to 87 μm² per μm³ by 5 eV. The sphere's plasmon needs ε₁ near −3.5 and a small ε₂.", "From 5.18 eV to 6.40 eV, ε₁ is negative for one polarisation and positive for another, and that is the widest of several such stretches. But to count as hyperbolic it has to be larger in size than ε₂ in both, and no such range is 0.05 eV wide. Within that stretch it comes nearest at 6.19 eV, where ε is −0.42 + 4.0i along a, 0.35 + 4.4i along b and 0.46 + 4.5i along c."]}, "run_times": {"this_property": ["r²SCAN single point with independent-particle optics (16 atoms, 180 k-points, 299 bands, k·p interpolation between the k-points): 81 s on 16 vCPUs (AMD EPYC)."]}}